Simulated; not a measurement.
{"material": "amorphous SiO₂/largely crystalline HfO₂ with an oxide layer of 75% Eu and 25% U", "family": "dipole layers between amorphous silica and largely crystalline hafnia", "design": {"dopant": "Eu", "codopant": "U", "share": 25}, "added_cations_1e14_per_cm2": {"Eu": 5.44, "U": 1.81}, "method": "Learned potentials made this structure. NEP89 quenched the two films, and PET-MAD relaxed them, and then, with every mass set to 25 u, melted the middle of the stack at 5000 K, held it at 3200 K for 4.5 ps, cooled it to 1400 K in 9 ps and then to 100 K, and relaxed it. r²SCAN in VASP at 420 eV (PAW, Γ point, dipole correction) then relaxed it for up to 12 steps, towards 0.12 eV/Å. Atoms tagged 0 stayed where the potentials put them, and those tagged 2 moved as one body. A threshold shift is the vacuum step of a blank, which is the same stack with a layer of HfO₂, less this stack's. The learned potential is poor for open 4f shells, so it melted Y in place of Eu, and only the DFT relaxation tells the two apart. There Eu is trivalent, with its 4f electrons held in the core, so their levels are left out of the gap. Our DFT code has no PAW file of Eu, Gd or Yb with 4f in the core, so VASP calculated these cells. The undoped ones are our DFT code's.", "check_against_measurements": "This method missed its check: for six elements, differences between mean shifts were 0.32 V off, where 0.25 was allowed and predicting no change gives 0.44. That supports a large change's direction, and not its size. The other quantities are unchecked. No measured shift was compared for Eu. No measured shift was compared for U.", "limits": "There is no silicon channel, gate metal or fixed charge, and the layer was put at the interface by hand. The potentials have no explicit long-range electrostatics. PET-MAD's energies favour large dipoles more than r²SCAN's do, so it probably exaggerates differences between layers. The slab's free faces can set its gap. The melt's height is fixed by an assumed volume for each oxide, which the added thickness mostly repeats.", "note": "This is one small glass. Its step scatters from glass to glass by 0.6 to 1.2 V, depending on the layer, so only the mean of many is a prediction. A state's shares are of its weight inside VASP's PAW spheres, and another division would give other shares.", "zero_of_the_shifts": "The blank only adds HfO₂ to HfO₂, which should shift nothing, yet its vacuum step lies 0.26 ± 0.05 V from that of the stack with no layer, for an unknown cause. So the zero of these shifts is unsure by about that much, and those from the blank were mostly more negative than the measured ones.", "threshold_shift_of_all_cells_V": {"mean": -0.337, "standard_error": 0.071, "cells": 123, "mean_from_the_stack_with_no_layer": -0.099}, "r2SCAN": {"vacuum_step_hafnia_less_silica_eV": -0.37, "slab_gap_eV": 0.942, "highest_filled_state_shares": {"O": 0.94, "Si": 0.0, "Hf": 0.06, "Eu": 0.0, "U": 0.0}, "lowest_empty_state_shares": {"O": 0.03, "Si": 0.0, "Hf": 0.0, "Eu": 0.0, "U": 0.96}, "threshold_shift_V": -0.775, "largest_force_left_eV_per_angstrom": 0.408, "dopants": {"Eu": {"effective_coordination_number": 5.88, "oxygen_bond_angstrom": 2.325, "share_of_its_oxygens_on_Si": 0.56, "share_of_its_oxygens_on_Hf": 0.44}, "U": {"effective_coordination_number": 5.11, "oxygen_bond_angstrom": 2.053, "share_of_its_oxygens_on_Si": 0.42, "share_of_its_oxygens_on_Hf": 0.33}}, "Si_O_Si_bridges": 37, "oxygens_on_one_Si": 22, "O_O_bonds": 0}, "structure_from_the_learned_potentials": {"cell_angstrom": [10.5, 10.5, 30.0], "elements": "O O O O O O O O O Si O O Si Si O Si Si Si O O O O O O O Si O O O O O Si O O O O O O O O O O Si Si Si O Si O O O Si O O O Si Si O O Si Si Si O Si O Si Si O O Si O Si Si O Hf O O Hf Hf Hf O O Hf Hf O O O O Hf O O O O Hf Hf Hf Hf Hf O O O O Hf Hf O O O Hf O Hf O O O Hf Hf O O Hf O O Hf O Hf O O O Hf Hf O O O O O O Hf O O O O O O O O O O Eu Eu O O Eu O O O Eu Eu O O O U O Eu U O O O O O O", "tags": "01101110110101000101001000100111001000011100110111111101000100000100111121112212122111121122111111222112222212221121222222121221111122122212111111111111111111111111111", "positions_angstrom": [[2.528, 2.356, 8.006], [3.47, 9.646, 9.632], [8.983, 0.151, 10.815], [9.384, 2.866, 5.733], [7.144, 0.944, 12.584], [9.041, 7.528, 16.34], [3.363, 3.018, 12.363], [5.701, 1.542, 8.391], [4.85, 1.311, 10.664], [2.176, 8.662, 9.799], [9.777, 0.232, 6.003], [2.254, 7.976, 11.276], [1.121, 2.605, 8.78], [7.374, 0.66, 14.177], [4.651, 5.591, 5.464], [5.046, 5.304, 8.618], [5.757, 1.38, 6.779], [9.843, 9.564, 10.003], [10.267, 6.33, 7.819], [5.242, 4.484, 14.098], [6.161, 8.542, 8.121], [0.676, 4.146, 8.624], [8.352, 8.747, 18.487], [8.3, 8.687, 6.452], [2.06, 7.514, 8.604], [2.782, 2.344, 6.388], [1.396, 2.337, 10.377], [6.246, 7.569, 5.678], [6.214, 5.723, 7.586], [1.571, 1.394, 17.049], [0.958, 9.738, 9.964], [9.612, 8.595, 17.434], [2.756, 3.814, 5.7], [6.211, 10.37, 6.304], [7.275, 2.238, 10.328], [10.495, 1.789, 7.939], [9.468, 9.701, 8.458], [2.093, 6.323, 6.294], [4.251, 1.66, 6.166], [5.775, 9.134, 10.565], [9.23, 2.46, 12.029], [9.635, 8.083, 10.633], [6.706, 8.83, 6.624], [8.045, 3.649, 6.32], [4.557, 10.201, 10.729], [7.321, 7.097, 10.174], [3.29, 5.213, 6.282], [5.842, 0.781, 14.854], [0.53, 8.488, 13.764], [4.892, 6.662, 9.53], [1.819, 2.505, 11.975], [5.394, 3.938, 9.515], [8.708, 6.455, 12.47], [2.692, 7.692, 16.998], [1.117, 7.121, 7.333], [6.389, 4.748, 15.191], [1.428, 1.684, 5.739], [7.371, 4.934, 5.492], [9.78, 4.975, 8.585], [8.186, 1.446, 11.422], [6.162, 5.963, 5.981], [6.855, 2.518, 6.343], [9.676, 9.382, 6.887], [8.59, 4.231, 7.76], [10.389, 1.69, 6.307], [6.036, 7.857, 9.585], [3.717, 4.89, 7.812], [0.492, 8.458, 6.642], [8.736, 6.738, 10.882], [9.303, 5.435, 10.065], [5.772, 2.353, 9.76], [1.445, 2.803, 16.326], [3.538, 9.059, 24.536], [3.367, 1.175, 19.18], [1.066, 5.729, 15.159], [6.883, 5.19, 20.893], [1.789, 2.658, 24.106], [1.79, 7.907, 24.104], [1.796, 8.091, 19.663], [7.041, 6.618, 24.473], [2.025, 9.967, 18.948], [3.538, 5.243, 23.006], [5.289, 7.906, 24.105], [1.588, 2.061, 19.73], [9.556, 10.499, 19.969], [8.279, 4.583, 17.959], [7.163, 10.007, 20.883], [0.042, 10.494, 23.005], [9.442, 2.151, 18.305], [8.733, 6.526, 19.65], [0.037, 3.809, 24.53], [5.288, 9.374, 22.716], [5.143, 6.082, 20.331], [5.669, 0.308, 16.875], [5.248, 9.324, 20.446], [0.359, 0.727, 18.527], [4.348, 3.882, 17.424], [5.455, 0.215, 19.006], [0.04, 6.62, 24.472], [3.54, 1.369, 24.478], [1.79, 4.123, 22.714], [8.777, 8.326, 20.509], [8.384, 2.937, 16.702], [8.791, 9.378, 22.713], [1.791, 1.396, 22.524], [8.792, 6.648, 22.518], [8.789, 2.656, 24.099], [0.04, 9.061, 24.53], [7.837, 0.978, 19.452], [7.036, 3.807, 24.526], [5.286, 1.395, 22.518], [7.04, 1.368, 24.469], [8.598, 4.484, 19.982], [1.934, 4.081, 20.02], [5.289, 6.646, 22.521], [7.909, 9.659, 14.36], [5.287, 2.657, 24.1], [8.788, 4.126, 22.711], [8.795, 1.398, 22.517], [0.038, 5.242, 23.004], [1.792, 6.645, 22.521], [7.039, 10.491, 23.004], [3.29, 7.145, 13.807], [3.539, 3.81, 24.532], [4.049, 10.026, 12.272], [7.038, 5.243, 23.004], [3.539, 10.492, 23.01], [0.058, 4.527, 20.639], [3.576, 5.368, 16.19], [6.341, 7.693, 19.841], [10.092, 10.051, 17.046], [3.706, 0.1, 20.871], [1.792, 9.371, 22.712], [8.79, 7.91, 24.101], [7.317, 1.258, 17.433], [3.539, 6.618, 24.476], [0.039, 1.368, 24.476], [5.287, 4.124, 22.71], [0.365, 7.778, 18.114], [7.04, 9.059, 24.529], [4.228, 1.664, 17.251], [1.964, 5.998, 18.986], [7.644, 2.69, 20.205], [3.169, 9.78, 14.712], [4.44, 7.515, 15.667], [8.972, 7.872, 14.156], [10.407, 3.18, 15.856], [1.821, 1.035, 12.746], [3.019, 4.779, 13.844], [1.066, 3.754, 12.757], [0.219, 8.254, 20.791], [5.267, 5.44, 18.44], [7.266, 6.779, 17.831], [9.592, 3.613, 13.688], [3.447, 5.106, 20.926], [3.813, 3.184, 19.261], [6.325, 6.29, 15.764], [2.329, 8.955, 13.138], [5.644, 8.853, 16.86], [3.83, 1.391, 13.79], [1.552, 6.111, 16.959], [1.877, 3.912, 17.536], [7.994, 4.463, 14.992], [2.6, 2.945, 15.168], [6.134, 3.64, 16.449], [3.787, 7.845, 20.224], [8.292, 1.837, 14.852]]}, "structure_after_r2SCAN": {"cell_angstrom": [10.5, 10.5, 30.0], "elements": "O O O O O O O O O Si O O Si Si O Si Si Si O O O O O O O Si O O O O O Si O O O O O O O O O O Si Si Si O Si O O O Si O O O Si Si O O Si Si Si O Si O Si Si O O Si O Si Si O Hf O O Hf Hf Hf O O Hf Hf O O O O Hf O O O O Hf Hf Hf Hf Hf O O O O Hf Hf O O O Hf O Hf O O O Hf Hf O O Hf O O Hf O Hf O O O Hf Hf O O O O O O Hf O O O O O O O O O O Eu Eu O O Eu O O O Eu Eu O O O U O Eu U O O O O O O", "tags": "01101110110101000101001000100111001000011100110111111101000100000100111121112212122111121122111111222112222212221121222222121221111122122212111111111111111111111111111", "positions_angstrom": [[2.528, 2.356, 8.006], [3.447, 9.716, 9.571], [8.973, 0.184, 10.771], [9.384, 2.866, 5.733], [7.023, 0.999, 12.4], [8.35, 7.739, 16.151], [3.143, 3.026, 12.295], [5.701, 1.542, 8.391], [4.849, 1.353, 10.635], [2.195, 8.679, 9.763], [9.777, 0.232, 6.003], [2.327, 7.976, 11.214], [1.121, 2.605, 8.78], [7.174, 0.586, 13.968], [4.651, 5.591, 5.464], [5.046, 5.304, 8.618], [5.757, 1.38, 6.779], [9.819, 9.561, 10.011], [10.267, 6.33, 7.819], [4.643, 4.009, 14.15], [6.161, 8.542, 8.121], [0.676, 4.146, 8.624], [7.773, 8.923, 18.369], [8.3, 8.687, 6.452], [2.06, 7.514, 8.604], [2.782, 2.344, 6.388], [1.29, 2.272, 10.358], [6.246, 7.569, 5.678], [6.214, 5.723, 7.586], [1.17, 1.506, 16.982], [0.937, 9.7, 10.002], [8.951, 8.782, 17.25], [2.756, 3.814, 5.7], [6.211, 10.37, 6.304], [7.311, 2.296, 10.224], [10.495, 1.789, 7.939], [9.468, 9.701, 8.458], [2.093, 6.323, 6.294], [4.251, 1.66, 6.166], [5.714, 9.141, 10.57], [9.202, 2.473, 11.99], [9.548, 8.095, 10.694], [6.706, 8.83, 6.624], [8.045, 3.649, 6.32], [4.527, 10.257, 10.697], [7.27, 7.092, 10.185], [3.29, 5.213, 6.282], [5.639, 0.596, 14.602], [0.411, 8.763, 13.538], [4.865, 6.668, 9.521], [1.634, 2.478, 11.954], [5.39, 3.962, 9.529], [8.675, 6.242, 12.405], [2.088, 7.755, 17.046], [1.117, 7.121, 7.333], [5.89, 4.6, 15.025], [1.428, 1.684, 5.739], [7.371, 4.934, 5.492], [9.78, 4.975, 8.585], [8.161, 1.477, 11.347], [6.162, 5.963, 5.981], [6.855, 2.518, 6.343], [9.676, 9.382, 6.887], [8.59, 4.231, 7.76], [10.389, 1.69, 6.307], [5.994, 7.872, 9.587], [3.717, 4.89, 7.812], [0.492, 8.458, 6.642], [8.689, 6.706, 10.848], [9.289, 5.429, 10.046], [5.778, 2.377, 9.742], [0.865, 2.908, 16.247], [2.746, 9.054, 24.06], [2.708, 1.119, 18.565], [0.145, 6.18, 15.009], [6.147, 5.237, 20.432], [0.997, 2.654, 23.629], [0.998, 7.902, 23.627], [1.084, 8.152, 19.46], [6.249, 6.613, 23.996], [1.287, 9.972, 18.646], [2.746, 5.238, 22.529], [4.497, 7.902, 23.628], [1.038, 2.089, 19.475], [9.14, 10.747, 19.959], [7.775, 4.634, 17.582], [6.35, 10.142, 20.423], [-0.749, 10.489, 22.529], [8.909, 2.298, 18.169], [8.061, 6.508, 19.27], [-0.755, 3.804, 24.053], [4.496, 9.369, 22.24], [4.419, 6.095, 19.899], [5.325, 0.192, 16.593], [4.454, 9.324, 20.036], [-0.237, 0.817, 18.419], [3.813, 3.868, 16.94], [4.394, -0.07, 18.394], [-0.752, 6.615, 23.996], [2.749, 1.364, 24.002], [0.998, 4.118, 22.238], [7.97, 8.169, 20.266], [7.853, 2.88, 16.497], [8.0, 9.373, 22.236], [1.0, 1.391, 22.048], [8.001, 6.644, 22.042], [7.997, 2.652, 23.622], [-0.752, 9.056, 24.054], [7.41, 1.096, 19.41], [6.244, 3.802, 24.049], [4.494, 1.39, 22.042], [6.248, 1.363, 23.993], [7.911, 4.505, 19.584], [1.185, 4.05, 19.68], [4.497, 6.641, 22.044], [7.799, 9.617, 14.006], [4.496, 2.652, 23.623], [7.997, 4.121, 22.234], [8.003, 1.393, 22.04], [-0.753, 5.238, 22.527], [1.0, 6.64, 22.044], [6.248, 10.486, 22.527], [2.888, 7.268, 13.653], [2.747, 3.805, 24.055], [3.945, 10.103, 12.222], [6.246, 5.238, 22.527], [2.747, 10.487, 22.533], [-0.665, 4.53, 20.267], [2.754, 5.496, 15.949], [5.661, 7.718, 19.535], [9.442, 10.244, 16.879], [2.958, 0.127, 20.414], [1.0, 9.366, 22.236], [7.999, 7.905, 23.624], [6.79, 1.211, 17.412], [2.747, 6.613, 23.999], [-0.752, 1.363, 23.999], [4.495, 4.119, 22.233], [-0.287, 7.89, 17.812], [6.248, 9.054, 24.053], [3.85, 1.618, 16.507], [1.153, 6.116, 18.804], [6.856, 2.824, 19.868], [3.053, 9.752, 14.694], [3.843, 7.605, 15.652], [8.958, 7.849, 14.012], [9.909, 3.223, 15.612], [1.65, 1.038, 12.779], [2.609, 4.904, 13.618], [0.868, 3.782, 12.66], [-0.609, 8.247, 20.434], [4.513, 5.53, 17.983], [6.634, 6.854, 17.481], [9.258, 3.982, 13.456], [2.772, 5.006, 20.45], [3.223, 3.082, 18.617], [5.624, 6.152, 15.408], [2.21, 9.164, 12.977], [5.452, 8.72, 16.605], [3.648, 1.63, 14.063], [0.846, 6.224, 16.825], [0.995, 4.057, 17.474], [7.443, 4.382, 14.7], [2.149, 3.164, 15.247], [5.747, 3.584, 16.367], [3.069, 7.822, 19.907], [7.929, 1.758, 14.793]]}, "run_times": ["melt and quench of 2 cells with the learned potential PET-MAD, 64 runs (167 atoms): 3,577 to 6,317 s each on 4 vCPUs (AMD EPYC, Intel Xeon).", "r²SCAN relaxation in VASP, 128 runs (167 atoms): 1,064 to 16,756 s each on 16 vCPUs (AMD EPYC, Intel Xeon).", "HSE06 single point in VASP, 4 runs (167 atoms): 1,799 to 2,546 s each on 16 vCPUs (AMD EPYC)."]}